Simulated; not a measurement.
{"formula": "CoGaF5", "space_group": "C2/c", "property": "effective masses", "method": {"name": "r²SCAN+U without spin–orbit coupling or phonons, as the bare bands' conductivity masses, averaged over each edge's carriers at 300 K", "program": "The DFT code and BoltzTraP2 26.3.1"}, "notes": ["A carrier's mass is the harmonic mean over directions.", "The distance to the next band is the least at one k-point, among the states within 0.1 eV of the edge.", "The moments are held in their order, which a real crystal may have lost at 300 K. Another order, even of nearly the same energy, can halve or double a heavy mass.", "Values are capped at 50 mₑ. A heavier mass is only rough, and the interpolation's noise can make it far too light.", "These masses can depend strongly on the U, and with the same U two codes differed by a quarter in one of our tests. Real carriers in such a crystal may hop as small polarons, which are left out.", "Coordinates of k are in the reciprocal axes of the conventional cell.", "The remaining notes are on the crystal's structure and ground state.", "In our tests on five chlorides and bromides, the gap in r²SCAN with a U was up to 1.5 eV too narrow. We have tested no fluoride, whose gap may be several eV too narrow.", "r²SCAN+U can choose the wrong magnetic order, or give one to a crystal that really has none."], "caution": "Some of these results are doubtful; see the notes after them.", "structure": {"cell": {"a": 8.36, "b": 6.108, "c": 7.324, "beta": 115.33}, "sites": [["Co", "4e", 0, 0.4692, 0.25], ["Ga", "4a", 0, 0, 0], ["F", "4e", 0, 0.0989, 0.25], ["F", "8f", 0.034, 0.2984, 0.9654], ["F", "8f", 0.2413, 0.0507, 0.6317]], "relaxed_in": "r²SCAN+U (U = 2.3 eV on Co)", "starting_structure": "a calculated one from the Alexandria database"}, "values": {"electron_mass_mₑ": 4.9, "electron_masses_by_direction_mₑ": {"at 5° from the normal to the ab plane": 4.5, "along b": 4.7, "at 5° from a": 5.5}, "electron_density_of_states_mass_mₑ": 2.1, "effective_density_of_conduction_states_at_300_K_per_cm3": 7.4e+19, "conduction_bottom_at": "Γ", "distance_to_the_next_conduction_band_of_its_spin_eV": 0.08, "hole_mass_mₑ": "over 50", "hole_masses_by_direction_mₑ": {"at 2° from a": 39, "along b": "over 50", "at 2° from the normal to the ab plane": "over 50"}, "hole_density_of_states_mass_mₑ": 24, "effective_density_of_valence_states_at_300_K_per_cm3": 2.9e+21, "valence_top_at": "zone-boundary point k = (1, 0, 0)", "distance_to_the_next_valence_band_of_its_spin_eV": 0.01}, "ground_state": {"method": "r²SCAN+U", "program": "dft", "energy_above_hull_meV_per_atom": 57, "magnetic_order": "antiferromagnetic"}, "notes_on_the_results": {"notes": ["Holes, whose edge lies at the zone-boundary point k = (1, 0, 0): 38.9 mₑ at 2° from a, 61 along b and 280 at 2° from the normal to the ab plane, with a harmonic mean of 66. Their density-of-states mass, with all bands and valleys, is 23.8 mₑ. At the edge's own wavevector, the next band of its spin lies 0.17 eV lower. Among the states within 0.1 eV of the edge, that vertical distance falls to about 0.01 eV."], "on_the_method": {"known_error": "We have no test on magnets or on bands as narrow as its electrons' and holes', whose masses depend strongly on the functional and the U, and whose real carriers often hop as small polarons."}}, "run_times": {"this_property": ["r²SCAN+U single point with band energies, 5 runs (14 atoms, 245 k-points, spin-polarised): from 26 s (bands at 93 k-points) to 49 s (bands at 320 k-points) on 16 vCPUs (AMD EPYC), summing to 3.1 min.", "BoltzTraP2, band interpolation and Boltzmann transport (14 atoms, 8 bands, 257 irreducible k-points): 13 s on 4 vCPUs (AMD EPYC).", "Together these used 50 vCPU-minutes."]}}